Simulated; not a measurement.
{"formula": "KAg2Hg2F7", "space_group": "Imm2", "property": "spin–orbit splittings at the band edges", "method": {"name": "r²SCAN with spin–orbit coupling", "program": "dft", "known_error": "In our tests on 11 semiconductors with no atom heavier than tellurium, r²SCAN's split-off energies were typically 5% under the measured ones (in Carrier and Wei, arXiv:cond-mat/0403409), while its gaps are usually too narrow, and its spin splittings have had only one test against measurement (Sakano et al., arXiv:1205.3005)."}, "notes": ["The bands, and so the gap, were made self-consistent with spin–orbit coupling, with no atom moved.", "Coordinates of k are in the reciprocal axes of the conventional cell.", "The remaining notes are on the crystal's structure and ground state.", "r²SCAN puts Cu's and Ag's filled d levels too high, so such a compound's gap is typically 1 to 2 eV too narrow, and can close.", "With spin–orbit coupling a gap in r²SCAN is usually too narrow, so it needn't be nearer the real one than the gap without."], "caution": "The crystal's structure or ground state is in some doubt; see the notes after the results.", "structure": {"cell": {"a": 3.786, "b": 18.842, "c": 5.695}, "sites": [["K", "2a", 0, 0, 0], ["Ag", "4d", 0, 0.3012, 0.4794], ["Hg", "4d", 0, 0.3859, 0.0364], ["F", "2b", 0, 0.5, 0.1536], ["F", "4d", 0, 0.1261, 0.7587], ["F", "4d", 0, 0.2726, 0.9137], ["F", "4d", 0, 0.4124, 0.6601]], "relaxed_in": "r²SCAN", "starting_structure": "a calculated one from the Alexandria database"}, "values": {"r²SCAN_gap_without_the_coupling_eV": 0.79, "r²SCAN_gap_with_the_coupling_eV": 0.65, "valence_top_at": "near k = (0.14, 0.1, 0.24)", "conduction_bottom_at": "Γ", "valence_spin_splitting_meV": 190, "conduction_spin_splitting_meV": 0, "conduction_spin_splitting_coefficient_α_eV_Å": "under 0.05"}, "ground_state": {"method": "r²SCAN", "program": "dft", "energy_above_hull_meV_per_atom": 62, "magnetic_order": "none"}, "notes_on_the_results": {"notes": ["Without the coupling, neither edge is a threefold level that lies clear of the other bands, so no split-off energy is given.", "Spins at the valence edge: the next level's spin isn't opposed to the edge's. The edge and the nearest level with an opposed spin lie 191 meV apart, with their spins along [0 1 0]. The edge is a valley away from the k-points at which time reversal makes them meet, so it has no linear coefficient. Of such points the band comes nearest to the edge at Γ, 59 meV lower, near which its branches part by 2αk, with α of 0.43 eV Å along [1 0 0] and next to nothing across it.", "Spins at the conduction edge: the band's two branches lie within 1 meV of each other. Near Γ they have no splitting that is linear in k, or one with a coefficient under 0.05 eV Å. The fit gives about 0.007, which is too small to be resolved here.", "The remaining notes are on the crystal's structure and ground state.", "The crystal's relaxation moved far from the starting structure."]}, "run_times": {"this_property": ["r²SCAN+SOC single point with band energies (12 atoms, 80 k-points, with a search for the band edges over many further k-points): 45 s on 16 vCPUs (Intel Xeon)."]}}